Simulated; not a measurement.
{"formula": "SrTaO3", "space_group": "Pnma", "property": "Raman spectrum", "method": {"name": "harmonic modes at Γ, from force constants by perturbation theory in r²SCAN", "program": "The DFT code, with our own scripts for the modes and their symmetries", "known_error": "In our tests on 8 metals, half of 23 measured Raman lines were met within 2.1%, but three were 13 to 15% off."}, "notes": ["Only a few kinds of bond are examined in naming a mode's motion, so it may also stretch others.", "The lines' areas aren't calculated.", "The k-points can move a metal's low modes far: in our tests a denser mesh raised one by half in one metal, and made a large imaginary one real in another.", "The values leave out spin–orbit coupling."], "caution": "Some of these results are doubtful; see the notes after them.", "values": {"lines_allowed_by_symmetry": 24, "strongest_line_cm-1": null, "strongest_line_percent_of_area": null, "strongest_line_efficiency_1e-9_per_cm_per_sr": null, "total_efficiency_1e-9_per_cm_per_sr": null, "lines": [{"frequency_cm-1": 25, "symmetry": "B2g", "kinetic_energy_and_motion": "O 73%, Sr 27%"}, {"frequency_cm-1": 33, "symmetry": "Ag", "kinetic_energy_and_motion": "O 69%, Sr 31%"}, {"frequency_cm-1": 91, "symmetry": "Ag", "kinetic_energy_and_motion": "Sr 66%, O 34%"}, {"frequency_cm-1": 92, "symmetry": "B1g", "kinetic_energy_and_motion": "O 80%, Sr 20%"}, {"frequency_cm-1": 93, "symmetry": "B2g", "kinetic_energy_and_motion": "Sr 81%, O 19%"}, {"frequency_cm-1": 112, "symmetry": "Ag", "kinetic_energy_and_motion": "Sr 67%, O 33%"}, {"frequency_cm-1": 120, "symmetry": "B3g", "kinetic_energy_and_motion": "Sr 100%"}, {"frequency_cm-1": 120, "symmetry": "B2g", "kinetic_energy_and_motion": "Sr 92%"}, {"frequency_cm-1": 130, "symmetry": "Ag", "kinetic_energy_and_motion": "O 64%, Sr 36%"}, {"frequency_cm-1": 157, "symmetry": "B1g", "kinetic_energy_and_motion": "Sr 80%, O 20%"}, {"frequency_cm-1": 284, "symmetry": "Ag", "kinetic_energy_and_motion": "O 100%"}, {"frequency_cm-1": 287, "symmetry": "B2g", "kinetic_energy_and_motion": "O 100%"}, {"frequency_cm-1": 306, "symmetry": "B3g", "kinetic_energy_and_motion": "O 100%"}, {"frequency_cm-1": 307, "symmetry": "B1g", "kinetic_energy_and_motion": "O 100%"}, {"frequency_cm-1": 408, "symmetry": "B2g", "kinetic_energy_and_motion": "O 100%"}, {"frequency_cm-1": 410, "symmetry": "Ag", "kinetic_energy_and_motion": "O 100%"}, {"frequency_cm-1": 413, "symmetry": "B3g", "kinetic_energy_and_motion": "O 100%"}, {"frequency_cm-1": 422, "symmetry": "B2g", "kinetic_energy_and_motion": "O 100%"}, {"frequency_cm-1": 632, "symmetry": "B1g", "kinetic_energy_and_motion": "O 100%; stretches Ta–O"}, {"frequency_cm-1": 636, "symmetry": "Ag", "kinetic_energy_and_motion": "O 100%; stretches Ta–O"}, {"frequency_cm-1": 702, "symmetry": "B1g", "kinetic_energy_and_motion": "O 100%; stretches Ta–O"}, {"frequency_cm-1": 705, "symmetry": "B2g", "kinetic_energy_and_motion": "O 100%; stretches Ta–O"}, {"frequency_cm-1": 710, "symmetry": "B3g", "kinetic_energy_and_motion": "O 100%; stretches Ta–O"}, {"frequency_cm-1": 765, "symmetry": "B3g", "kinetic_energy_and_motion": "O 100%; stretches Ta–O"}], "optical_modes_by_where_symmetry_allows_them": {"Raman": "7Ag + 5B1g + 7B2g + 5B3g", "infrared": "9B1u + 7B2u + 9B3u", "neither Raman nor infrared": "8Au"}}, "structure": {"cell": {"a": 5.68, "b": 8.082, "c": 5.686}, "sites": [["Sr", "4c", 0.005, 0.25, 0.4997], ["Ta", "4a", 0, 0, 0], ["O", "4c", 0.4988, 0.25, 0.4864], ["O", "8d", 0.2256, 0.5068, 0.2743]], "relaxed_in": "r²SCAN", "starting_structure": "a calculated one from the Open Quantum Materials Database"}, "ground_state": {"method": "r²SCAN", "program": "dft", "energy_above_hull_meV_per_atom": 72, "magnetic_order": "none"}, "notes_on_the_results": {"notes": ["In r²SCAN the crystal has no gap, so any laser would be in resonance.", "In its harmonic spectrum, by frozen waves, a mode at Γ or on the zone's boundary is too soft, beside the calculation's noise, to be sure of its frequency or that it's real."]}, "run_times": {"this_property": ["r²SCAN DFPT Γ-point phonons with their ground state (20 atoms, 350 k-points): 84 min on 16 vCPUs (Intel Xeon)."]}}